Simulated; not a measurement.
{"formula": "Rb3NpV2Se6", "space_group": "C2/m", "property": "electric field gradients and quadrupole couplings", "method": {"name": "r²SCAN+rVV10", "program": "dft", "known_error": "In our tests on 74 crystals, none a known magnet or with a U, 83 quadrupole couplings lay typically 10% from the measured ones, but small ones can be far off, and in four salts with nearly degenerate d orbitals Fe's Mössbauer splittings were mostly 1.6 to 3 times too large."}, "notes": ["The gradients are for atoms at rest. Vzz is the tensor's principal value of largest size. A coupling is the size of eQVzz/h, for the isotope's tabulated quadrupole moment Q (Stone, IAEA, INDC(NDS)-0833, 2021). A site's number counts its element's sites in the structure's order.", "Spin–orbit coupling is left out, which can move the gradients at and beside Np. In our tests it moved some heavy elements' by next to nothing, and Bi's in Bi₂Se₃ by over half.", "The gradients are those of the magnetic state, whose order, uneven filling of the orbitals or slight distortion can give a site a gradient or an asymmetry that the structure's symmetry forbids. Where it makes a site's atoms differ, the largest is given. An NQR line leaves out the hyperfine field of that order, which would split it.", "The remaining notes are on the crystal's structure and ground state.", "A partly filled 5f shell has several states in r²SCAN, and a calculation can end in one that is up to 0.1 eV per atom above the lowest, with another gap and another ranking of the magnetic orders.", "The ground state's moments on neptunium are the spins alone, without the orbital moments that spin–orbit coupling brings. The real moments on neptunium, and their order, may be quite different, or they may vanish.", "Without a U, r²SCAN+rVV10 can turn an insulating sulfide or selenide with moments into a metal, as r²SCAN did GaV₄S₈ in our tests, though most such metals had no gap in HSE06 either.", "r²SCAN+rVV10 can give a metal moments that are too large, or that the real one lacks, and can choose the wrong order."], "caution": "The crystal's structure or ground state is in some doubt; see the notes after the results.", "structure": {"cell": {"a": 6.902, "b": 11.954, "c": 8.141, "beta": 106.49}, "sites": [["Rb", "2a", 0, 0, 0], ["Rb", "4g", 0, 0.3377, 0], ["Np", "2d", 0, 0.5, 0.5], ["V", "4h", 0, 0.167, 0.5], ["Se", "4i", 0.2076, 0, 0.6828], ["Se", "8j", 0.2384, 0.3234, 0.6849]], "relaxed_in": "r²SCAN+rVV10", "starting_structure": "a calculated one from the Alexandria database"}, "values": {"sites": {"Rb1": {"Vzz_1e21_V_per_m2": -7.82, "asymmetry": 0.05, "isotope": "87Rb", "quadrupole_coupling_size_MHz": 25.3, "highest_NQR_line_MHz": 12.6}, "Rb2": {"Vzz_1e21_V_per_m2": -7.64, "asymmetry": 0.02, "isotope": "87Rb", "quadrupole_coupling_size_MHz": 24.7, "highest_NQR_line_MHz": 12.3}, "Np": {"Vzz_1e21_V_per_m2": null}, "V": {"Vzz_1e21_V_per_m2": 2.4, "asymmetry": 0.13, "Vzz_axis": "at 58° to its shortest bond (to Se)", "isotope": "51V", "quadrupole_coupling_size_MHz": 3.02, "highest_NQR_line_MHz": 0.646}, "Se1": {"Vzz_1e21_V_per_m2": -5.44, "asymmetry": 0.37}, "Se2": {"Vzz_1e21_V_per_m2": -5.51, "asymmetry": 0.31}}}, "ground_state": {"method": "r²SCAN+rVV10", "program": "dft", "energy_above_hull_meV_per_atom": 34, "magnetic_order": "ferromagnetic", "kind_of_order_is_decided_in_this_method": false}, "notes_on_the_results": {"notes": ["In 10²¹ V/m², Vzz comes out as +15.0 (asymmetry 0.08) at Np. That isn't given as a value, since the f shell may be partly filled, and this calculation can't be relied on for which of its orbitals are filled.", "By Löwdin's projections, V's d orbitals hold 3.64 electrons, and dxy + dx²−y² − (dxz + dyz)/2 − dz² is +0.17, with z along the axis of Vzz. These counts move charge from anions to cations, so they compare only between sites with like neighbours, and to about 0.03 electron. A positive imbalance makes Vzz more positive, but uneven p orbitals, which aren't counted, often outweigh it.", "At Rb1, Rb2, Se1 and Se2, a coarser mesh of k-points may change the gradient by up to a quarter, or by 0.04 × 10²¹ V/m² where it is small.", "The remaining notes are on the crystal's structure and ground state.", "The magnetic order is undecided, since the states that were compared may fill their orbitals differently.", "The ground state's Fermi level lies about 0.1 eV below a gap of about 0.6 eV, with 1 hole between them for every 12 atoms. r²SCAN puts the filled 5f levels of neptunium too high and the empty ones too low, which can close a gap, and then makes its magnetic order unreliable."]}, "run_times": {"this_property": ["r²SCAN+rVV10 single point with electric field gradients, 2 runs (12 atoms, spin-polarised): 1.8 min (294 k-points) and 2.1 min (567 k-points) on 16 vCPUs.", "r²SCAN+rVV10 single point (12 atoms, 294 k-points, spin-polarised): 98 s on 16 vCPUs (AMD EPYC).", "Together these used 89 vCPU-minutes."]}}